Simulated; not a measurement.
{"formula": "ZrRhSi", "space_group": "P2_1/m", "property": "optical response and colour of a metal", "method": {"name": "r²SCAN", "program": "dft", "known_error": "In our tests on 21 metals, its reflectance near 633 nm missed the measured one by 4 percentage points in the median, but by 19 to 28 in copper, TiN and AuAl₂, and in an earlier test by 38 in VN."}, "notes": ["The spectrum is that of independent particles, without local fields or spin–orbit coupling. The free electrons' damping isn't calculated, but taken as 0.1 eV. The transitions between bands are smeared by 0.1 eV, and their lifetimes, which would smooth peaks and dips, are left out.", "A reflectance is a flat surface's at normal incidence, and the colour is that of its mirror reflection in daylight. They and ε are means over polarisations. The film is free-standing and has that mean ε, and the sunlight is AM1.5G. The sphere is far smaller than the wavelength, and a value for a range is a mean over photon energy.", "The lowest plasmon is taken as the first energy at which ε₁ rises through zero with an ε₂ under 2, or under 5 if that zero is sharp. The strongest peak of energy loss can lie far higher. Over 8 eV ε₁ often grazes zero, so the plasmon can be many eV wide, and another zero could have counted. Its energy hasn't been tested against measurement."], "caution": "The crystal's structure or ground state is in some doubt; see the notes after the results.", "structure": {"cell": {"a": 6.632, "b": 3.807, "c": 11.39, "beta": 90.48}, "sites": [["Zr", "2e", 0.0154, 0.25, 0.2059], ["Zr", "2e", 0.5239, 0.25, 0.1202], ["Zr", "2e", 0.6548, 0.25, 0.4231], ["Rh", "2e", 0.0136, 0.25, 0.5936], ["Rh", "2e", 0.1475, 0.25, 0.9562], ["Rh", "2e", 0.6462, 0.25, 0.7059], ["Si", "2e", 0.2261, 0.25, 0.4144], ["Si", "2e", 0.277, 0.25, 0.7493], ["Si", "2e", 0.771, 0.25, 0.9217]], "relaxed_in": "r²SCAN", "starting_structure": "a calculated one from the Alexandria database"}, "values": {"unscreened_plasma_energy_of_free_electrons_eV": 2.77, "least_unscreened_plasma_energy_over_polarisations_eV": 1.56, "polarisation_of_plasmon_and_onset": "in the direction in which the crystal conducts best", "lowest_plasmon_eV": 19.36, "interband_onset_eV": null, "reflectance_percent": {"450 nm": 51, "550 nm": 52, "633 nm": 52, "650 nm": 52}, "permittivity_at_633_nm": {"ε1": 8.2, "ε2": 24}, "interband_ε2": {"0.5 eV": 43, "0.75 eV": 32, "1 eV": 24, "1.25 eV": 21, "1.5 eV": 23, "2 eV": 23, "3 eV": 16, "5 eV": 9.0}, "colour_CIELAB": {"L*": 77, "a*": -1, "b*": 2, "C*": 2}, "sunlight_absorbed_by_an_opaque_piece_percent": 47, "daylight_through_a_10_nm_film_percent": 20, "width_of_hyperbolic_range_eV": 0.0, "absorption_of_a_small_sphere_in_water_um2_per_um3": {"400 to 700 nm": 12, "700 to 1350 nm": 4.6}, "mean_interband_ε2_from_800_to_2500_nm": 27}, "ground_state": {"method": "r²SCAN", "program": "dft", "energy_above_hull_meV_per_atom": 16, "magnetic_order": "none"}, "notes_on_the_results": {"notes": ["The free electrons' plasma energy is 2.77 eV (4.1 along b, 2.0 at 32° from a and 1.6 at 32° from c). The plasmon is given for light polarised in the direction in which the crystal conducts best. That polarisation's ε₁ first rises through zero at 1.04 eV, but with an ε₂ of 25 that is too damped to count as a plasmon. The lowest zero that is sharp, or has little loss, is the plasmon at 19.36 eV.", "For light polarised in the direction in which the crystal conducts best, the ε₂ of the transitions between bands is already over 1 at 0.3 eV, the lowest energy that is looked at, so no onset is given. A clear window, in which it stays under 1 just above the plasmon, is looked for only where the plasmon lies under 5 eV.", "At 633 nm, depending on the polarisation, the reflectance runs from 51 to 54%, a contrast of 3 points.", "The absorption of a small sphere of it in water has no strong, clear peak between 0.5 and 5 eV, but rises to 51 μm² per μm³ by 5 eV. The sphere's plasmon needs ε₁ near −3.5 and a small ε₂.", "From 2.77 eV to 5.20 eV, ε₁ is negative for one polarisation and positive for another, and that is the widest of several such stretches. But to count as hyperbolic it has to be larger in size than ε₂ in both, and no such range is 0.05 eV wide. Within that stretch it comes nearest at 3.32 eV, where ε is −1.4 + 15i at 44° from c and 1.3 + 15i at 43° from a.", "The remaining notes are on the crystal's structure and ground state.", "The crystal lies 16 meV per atom above another structure of this formula, one built by analogy with a form of ZrIrSi, in space group Pnma."]}, "run_times": {"this_property": ["r²SCAN single point with independent-particle optics (18 atoms, 210 k-points, 105-point k-mesh for the optics, 249 bands, k·p interpolation between the k-points): 39 s on 16 vCPUs (AMD EPYC)."]}}